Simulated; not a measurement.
{"formula": "C9H5CrNO4", "space_group": "P2_1/c", "property": "doping limits", "method": {"name": "r²SCAN+rVV10 supercells of the charged native defects, at one k-point, corrected for their size, and set against HSE06's band edges", "program": "VASP 6.6.1, with our DFT code for the band edges and the permittivity, and pydefect 0.10.1 for the correction", "known_error": "Where two crystals' limits differed by 0.75 eV or more, the one with the lower value had reached the higher measured carrier density in 26 of 26 p-type pairs, mostly against three oxides, and 36 of 47 n-type ones, and in wide gaps the limits can be too hopeful by 0.7 eV or more."}, "notes": ["A limit is the Fermi level at which the first of these native defects costs nothing, and says nothing of whether a dopant dissolves or is shallow."], "caution": "The crystal's structure or ground state is in some doubt; see the notes after the results.", "structure": {"cell": {"a": 8.034, "b": 8.649, "c": 12.199, "beta": 91.98}, "sites": [["N", "4e", 0.229, 0.0442, 0.4038], ["H", "4e", 0.0557, 0.6007, 0.828], ["H", "4e", 0.1303, 0.6673, 0.5582], ["H", "4e", 0.1807, 0.5813, 0.1518], ["H", "4e", 0.1619, 0.1018, 1.0066], ["H", "4e", 0.4654, 0.1627, 0.9863], ["Cr", "4e", 0.4415, 0.5935, 0.8856], ["C", "4e", 0.0283, 0.7469, 0.5693], ["C", "4e", 0.0574, 0.6123, 0.1215], ["C", "4e", 0.074, 0.0108, 0.367], ["C", "4e", 0.1318, 0.2107, 0.9672], ["C", "4e", 0.2584, 0.1826, 0.4509], ["C", "4e", 0.3331, 0.7257, 0.3613], ["C", "4e", 0.3653, 0.1656, 0.6706], ["C", "4e", 0.3974, 0.5524, 0.7389], ["C", "4e", 0.4325, 0.2154, 0.48], ["O", "4e", 0.2458, 0.211, 0.7103], ["O", "4e", 0.2647, 0.6081, 0.3498], ["O", "4e", 0.3665, 0.5343, 0.6466], ["O", "4e", 0.4533, 0.6182, 0.0543]], "relaxed_in": "r²SCAN+rVV10", "starting_structure": "a measured one from the Crystallography Open Database"}, "values": {"host_band_gap_eV": 2.69, "p_type_limit_above_valence_band_eV": null, "n_type_limit_below_conduction_band_eV": null, "growth_for_these_limits": "the one that needs the least gas"}, "ground_state": {"method": "r²SCAN+rVV10", "program": "our DFT code", "energy_above_hull_meV_per_atom": 393, "magnetic_order": "none"}, "notes_on_the_results": {"notes": ["The limits are from vacancies of N, H, Cr, C and O; the vacancies of whole C₆NH₅O and CO groups; interstitial N, H, Cr, C and O; the antisites N on H, N on Cr, N on C, N on O, H on N, H on Cr, H on C, H on O, Cr on N, Cr on H, Cr on C, Cr on O, C on N, C on H, C on Cr, C on O, O on N, O on H, O on Cr and O on C. Of the sites of H, C and O, only three each were calculated. Net charges are in brackets, with any spin. The elements' usual charges are no guide here, so each is taken with its electrons paired at growing charges of both signs, up to one that is too great for it, and beyond 4 only as far as its ions' full charges lead. Unpaired electrons are tried where one of those states has a level for them. A listed state needn't be the defect's stable one anywhere in the gap, and at a high charge may include carriers that the host traps beside it. A defect that rebuilds its bonds in a way that wasn't calculated may cost less, which would make a limit too hopeful. No group was calculated as an interstitial. The supercell has 160 atoms, and its images lie 11.8 Å apart. There, at one mean-value k-point, away from Γ, VASP relaxed 632 defect structures with PBEsol, and then, with r²SCAN+rVV10, each defect's best at each charge that it held. A relaxation stops, often at its first step in the second functional, once it is predicted to gain under 4 meV more in the first or 8 meV in the second, and that gain is counted. One that runs out of steps may have up to 50 meV left. The size correction (after Kumagai and Oba) uses a static permittivity of 3.4 to 5.1 by axis.", "Aligned by the mean electrostatic potential, HSE06's valence-band top lies 0.54 eV below r²SCAN+rVV10's, and its conduction-band bottom 0.43 eV above r²SCAN+rVV10's, whose gap is 1.73 eV with the supercell's settings. HSE06 can make a gap this wide too narrow, and both limits too hopeful. In our tests the limits were up to 0.7 eV too hopeful in main-group oxides and nitrides, and the gaps fell shortest in salts, while those of titanates and a tantalate were about right. The chemical potentials are bounded by the crystal's competing phases, calculated in our DFT code with r²SCAN+rVV10 at 0 K, and by H₂, N₂ and O₂ at 1000 K and 1 bar, with free energies from CODATA and the NIST-JANAF tables. Any lower form of its own formula is ignored. These energies put the crystal 393 meV per atom above its competing phases of other formulas, so it is taken as level with them, which narrows the chemical potentials' range or fixes them. No growth is in equilibrium with so unstable a crystal. Its own atoms' chemical potentials are on average 0.39 eV higher than those that are used, and one element's may be many times that, which could shift a limit either way. By that average the C₆NH₅O vacancy, which sets the n-type limit, would cost 5.1 eV more. So that limit doesn't count as a value, by any hybrid's band edges.", "p-type limit: not settled, since a calculation gave no energy for interstitial Cr (4+), Cr on H (3+) and C on Cr (2+), which might pin first. The structures that did settle put it at 0.60 eV or more, counted from the valence-band top into the gap. With the Fermi level at that value, the CO vacancy (+, spin 1/2) costs nothing. This is with chemical potentials, counted from the elements at 0 K, of −0.30 eV for N, −0.45 eV for H, −2.75 eV for Cr, 0.00 eV for C and −2.36 eV for O, in equilibrium with elemental C, solid CrO(OH) from the Materials Project, solid NH₄CH₂O₂N from the Materials Project, solid NH₄HCO₃ from the Materials Project and solid (NH₄)₄(CO₃)(HCO₃)₂·H₂O from the Materials Project. By these energies the crystal can't form from H₂, N₂ and O₂ at 1000 K and 1 bar (−0.71 eV for H, −1.03 eV for N and −1.10 eV for O), so the growth that needs the least of those gases is taken, whether or not it is the best. For p-type doping it is usually the worst.", "In that growth, with the Fermi level at the valence-band top, the formation energies, in the order in which the donors would pin it, are −0.60 eV for the CO vacancy (+, spin 1/2), −0.32 eV for H on C (+, spin 1), −0.25 eV for N on C (+), 0.44 eV for the C vacancy (+, spin 1/2), 1.09 eV for the C vacancy (2+), 0.56 eV for interstitial H (+), 0.73 eV for H on O (+), 0.74 eV for O on H (+), 0.77 eV for the H vacancy (+), 0.78 eV for N on O (+, spin 1), 1.45 eV for O on N (+), 3.18 eV for C on O (2+), 3.31 eV for Cr on H (2+, spin 3/2), 3.36 eV for interstitial Cr (2+, spin 2), 1.89 eV for C on N (+), 2.53 eV for C on O (+, spin 1/2), 2.56 eV for interstitial C (+, spin 1/2), 2.62 eV for C on H (+), 3.02 eV for interstitial N (+), 6.26 eV for Cr on O (2+), 3.30 eV for Cr on H (+, spin 2), 3.32 eV for interstitial Cr (+, spin 5/2), 7.59 eV for Cr on C (2+), 4.45 eV for Cr on O (+, spin 5/2) and 6.83 eV for Cr on N (+). Where a defect costs more at a greater charge, by these energies it never takes that charge with the Fermi level in the gap. For the N vacancy (+), a lower form of the C vacancy (2+), the O vacancy (+), a lower form of interstitial H (+), interstitial C (2+), N on Cr (+), H on Cr (+), a lower form of Cr on C (2+) and O on C (2+) there is only a rough estimate from PBEsol, by which each would pin the Fermi level later. Around the CO vacancy (+, spin 1/2), its nearest Cr (at first 2.39 Å away) moves about 0.35 Å outwards, its 2 nearest H (at first 2.76 Å away) move by under 0.05 Å on average, and its 2 nearest C (at first 2.77 to 2.85 Å away) move by up to 0.1 Å outwards and 0.1 Å inwards, counted from where the group's middle was.", "n-type limit, only for information: 1.21 eV, counted from the conduction-band bottom into the gap. With the Fermi level there, the C₆NH₅O vacancy (−, spin 1/2) costs nothing. This is in the same growth.", "In that growth, with the Fermi level at the conduction-band bottom, the formation energies, in the order in which the acceptors would pin it, are −1.21 eV for the C₆NH₅O vacancy (−, spin 1/2), −0.52 eV for O on H (−), −0.94 eV for the C₆NH₅O vacancy (2−), −0.29 eV for the CO vacancy (−, spin 1/2), −0.18 eV for H on C (−), −0.12 eV for N on O (−), −0.05 eV for O on C (−, spin 1/2), 0.23 eV for O on C (2−), 0.45 eV for C on Cr (2−), 0.41 eV for the C vacancy (−, spin 1/2), 0.43 eV for C on Cr (−, spin 1/2), 0.45 eV for C on N (−), 0.55 eV for H on O (−), 1.16 eV for the CO vacancy (2−), 1.40 eV for N on H (2−), 0.71 eV for N on H (−, spin 1/2), 0.74 eV for interstitial H (−), 1.50 eV for interstitial O (2−), 1.63 eV for the C vacancy (2−), 1.82 eV for the O vacancy (2−), 1.03 eV for O on Cr (−, spin 1/2), 2.40 eV for interstitial C (2−), 1.23 eV for N on C (−), 1.25 eV for interstitial O (−, spin 1/2), 1.28 eV for the O vacancy (−, spin 1/2), 4.16 eV for C on H (3−), 1.39 eV for the H vacancy (−), 4.44 eV for Cr on C (3−, spin 1/2), 4.83 eV for Cr on H (3−, spin 2), 3.29 eV for Cr on C (2−, spin 2), 3.35 eV for H on N (2−), 1.70 eV for O on N (−), 1.74 eV for interstitial C (−, spin 1/2), 1.78 eV for the Cr vacancy (−, spin 1/2), 3.79 eV for C on O (2−), 2.18 eV for C on H (−), 2.36 eV for C on O (−, spin 1/2), 2.64 eV for interstitial N (−), 5.57 eV for Cr on O (2−, spin 2), 8.44 eV for Cr on N (3−), 6.55 eV for Cr on N (2−, spin 1/2), 4.16 eV for Cr on C (−, spin 5/2), 6.01 eV for Cr on N (−, spin 1) and 6.57 eV for Cr on H (−). Where a defect costs more at a greater charge, by these energies it never takes that charge with the Fermi level in the gap. For the N vacancy (−), a lower form of interstitial N (−), N on Cr (−), a lower form of H on N (2−), H on N (−), H on Cr (−), a lower form of H on C (−), a lower form of Cr on H (−) and Cr on O (4−) there is only a rough estimate from PBEsol, by which each would pin the Fermi level later. Around the C₆NH₅O vacancy (−, spin 1/2), its 2 nearest O (at first 2.93 to 3.52 Å away) move by up to 0.2 Å inwards, its nearest Cr (at first 3.34 Å away) moves about 0.35 Å outwards, its 3 nearest C (at first 3.37 to 3.56 Å away) move by up to 0.4 Å inwards, and its 2 nearest H (at first 3.55 Å away) move about 0.55 Å inwards, counted from where the group's middle was.", "The N vacancy (3+), the N vacancy (2+), the H vacancy (3+), the H vacancy (2+), the Cr vacancy (2+), the Cr vacancy (+), the C vacancy (4+), the C vacancy (3+), the O vacancy (2+), the O vacancy (4+), the O vacancy (3+), the C₆NH₅O vacancy (2+), the C₆NH₅O vacancy (+), the CO vacancy (2+), the CO vacancy (4+), the CO vacancy (3+), interstitial N (3+), interstitial N (2+), interstitial H (3+), interstitial H (2+), interstitial Cr (6+), interstitial Cr (5+), interstitial C (4+), interstitial C (3+), interstitial O (2+), interstitial O (+), N on H (2+), N on H (+), N on Cr (3+), N on Cr (2+), N on C (3+), N on C (2+), N on O (3+), N on O (2+), H on N (2+), H on N (+), H on Cr (3+), H on Cr (2+), H on C (3+), H on C (2+), H on O (3+), H on O (2+), Cr on N (3+), Cr on N (2+), Cr on C (4+), Cr on C (+), Cr on C (3+), Cr on O (4+), Cr on O (3+), C on N (3+), C on N (2+), C on H (3+), C on H (2+), C on Cr (4+), C on Cr (3+), C on O (4+), C on O (3+), O on N (3+), O on N (2+), O on H (3+), O on H (2+), O on Cr (2+), O on Cr (+) and O on C (4+) are left out, since each doesn't hold that charge here, and takes electrons from the valence band or from distant atoms. The N vacancy (3−), the N vacancy (2−), the H vacancy (3−), the H vacancy (2−), the Cr vacancy (2−), the C vacancy (4−), the C vacancy (3−), the O vacancy (4−), the O vacancy (3−), the C₆NH₅O vacancy (4−), the C₆NH₅O vacancy (3−), the CO vacancy (4−), the CO vacancy (3−), interstitial N (3−), interstitial N (2−), interstitial H (3−), interstitial H (2−), interstitial Cr (2−), interstitial Cr (4−), interstitial Cr (−), interstitial Cr (3−), interstitial C (4−), interstitial C (3−), interstitial O (4−), interstitial O (3−), N on H (4−), N on H (3−), N on Cr (3−), N on Cr (2−), N on C (3−), N on C (2−), N on O (3−), N on O (2−), H on N (4−), H on N (3−), H on Cr (3−), H on Cr (2−), H on C (3−), H on C (2−), H on O (3−), H on O (2−), Cr on C (4−), C on N (3−), C on N (2−), C on H (5−), C on H (2−), C on H (4−), C on Cr (4−), C on Cr (3−), C on O (4−), C on O (3−), O on N (3−), O on N (2−), O on H (3−), O on H (2−), O on Cr (2−), O on C (4−) and O on C (3−) are left out, since each doesn't hold that charge here, and gives electrons to the conduction band or to distant atoms. Interstitial Cr (3+), Cr on H (5+) and O on C (3+) are left out, since each gave no energy, so a limit may in truth lie deeper in the gap. Whether a defect holds a charge was tested only in PBEsol or r²SCAN, so a state that is left out might be held with the Fermi level between r²SCAN's band edge and HSE06's. One of the runs for each of the C vacancy (2+), the C vacancy (4+), the CO vacancy (2+), the CO vacancy (4+), interstitial N (+), interstitial N (3+), interstitial H (3+), interstitial C (2+), interstitial C (4+), interstitial O (2+), N on H (2+), N on Cr (+), N on Cr (3+), N on O (+, spin 1), N on O (3+), H on Cr (3+), H on C (+, spin 1), H on C (3+), H on O (3+), Cr on N (3+), Cr on C (2+), Cr on C (4+), Cr on O (2+), Cr on O (4+), C on H (+), C on H (3+), C on Cr (4+), C on O (2+), C on O (4+), O on Cr (2+), O on C (2+), O on C (4+), interstitial H (−), interstitial Cr (4−), Cr on N (−, spin 1), Cr on H (3−, spin 2), Cr on O (2−, spin 2), Cr on O (4−) and C on O (2−) gave no usable energy, so a cheaper form may have been missed. A hole or an electron in a wide orbital that is made of a band's own states is taken to move with that band's edge from r²SCAN to HSE06. The formation energies above include that change, which is 0.43 eV for the Cr vacancy (−, spin 1/2), 0.85 eV for the C vacancy (2−), 0.85 eV for the CO vacancy (2−), 0.85 eV for N on C (−), 0.85 eV for Cr on N (3−), 0.43 eV for Cr on N (2−, spin 1/2), 0.43 eV for Cr on C (−, spin 5/2), 0.43 eV for Cr on O (2−, spin 2), 0.85 eV for C on H (3−), 0.85 eV for C on O (2−) and 0.43 eV for O on Cr (−, spin 1/2).", "The remaining notes are on the crystal's structure and ground state.", "Its volume ends 8% smaller than in the measured structure from which it began. The calculation leaves out thermal and zero-point expansion.", "In our tests on crystals of molecules, so narrow a gap in r²SCAN+rVV10 was typically 25 to 40% narrower than HSE06's."]}, "run_times": {"this_property": ["Our DFT code, r²SCAN single point, 2 runs (80 atoms): 8 s (12 k-points) and 38 s (60 k-points) on 16 vCPUs.", "Our DFT code, r²SCAN single point with band energies, 3 runs (80 atoms): from 21 s (12 k-points, bands at 29 k-points) to 40 s (12 k-points, bands at 81 k-points) on 16 vCPUs, summing to 89 s.", "Our DFT code, HSE06 single point with band energies (80 atoms, 12 k-points, bands at 1 k-point): 5.1 min on 32 vCPUs (Intel Xeon).", "Our DFT code, r²SCAN DFPT Γ-point phonons, permittivity and Born charges with their ground state (80 atoms, 24 k-points, further k-points of its own for the field's response): 14 min on 16 vCPUs (Intel Xeon).", "pydefect, finite-size charge corrections, 661 runs: 2 to 6 s each on 4 vCPUs, summing to 26 min.", "Its runs, timed or not, include those on the perfect crystal, and any on an element, but not those behind its hull of competing phases."]}}